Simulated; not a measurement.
{"formula": "ZnBeO2", "space_group": "I-42d", "property": "quasiparticle band gap", "method": {"name": "G₀W₀ from r²SCAN with the DFT code's correction for the incomplete basis and the self-energy's off-diagonal terms, without phonons or spin–orbit coupling, but for the values that name the coupling", "program": "The DFT code, with the basis correction and the off-diagonal terms from", "known_error": "In our tests on 8 compounds of Zn, G₀W₀ from r²SCAN with the basis correction and the self-energy's diagonal alone missed 4 measured band gaps by 0.3 eV on average (by 11% in the median) and by 0.6 at worst, and was too wide in 3 and too narrow in 1. It lay from 0.13 eV below to 1.20 eV above the 4 measured optical gaps, which excitons can lower, and differed from them by 18% in the median. Spin–orbit coupling was included in those tests. This record also has the off-diagonal terms, which usually narrow the gaps of Zn's oxides. With them and with spin–orbit coupling, in 3 compounds of Zn, G₀W₀ from r²SCAN missed 3 measured band gaps by 0.2 eV on average (by 9% in the median) and by 0.3 at worst, and was too wide in 2 and too narrow in 1."}, "notes": ["For the gap with spin–orbit coupling, each band edge is moved as the coupling moves it in r²SCAN.", "Excitons absorb light below this gap: by some tens of meV in a covalent semiconductor, by up to several tenths of an eV in an oxide, and by 1 to 4 eV where molecular ions or separate groups, such as NO₂⁻ or VO₄³⁻, hold them."], "structure": {"cell": {"a": 4.256, "c": 7.915}, "sites": [["Zn", "4a", 0, 0, 0], ["Be", "4b", 0, 0, 0.5], ["O", "8d", 0.312, 0.25, 0.125]], "relaxed_in": "r²SCAN", "starting_structure": "a calculated one from the Materials Project"}, "values": {"band_gap_eV": 5.65, "gap_type": "direct", "valence_top_at": "Γ", "conduction_bottom_at": "Γ", "least_direct_gap_eV": 5.65, "numerical_error_eV": 0.25, "quasiparticle_weight_at_valence_top": 0.79, "quasiparticle_weight_at_conduction_bottom": 0.84, "gap_between_the_same_states_in_r²SCAN_eV": 3.37, "gap_between_the_same_states_with_bare_exchange_eV": 13.6, "band_gap_with_spin_orbit_eV": 5.65, "least_direct_gap_with_spin_orbit_eV": 5.65}, "ground_state": {"method": "r²SCAN", "program": "dft", "energy_above_hull_meV_per_atom": 43, "band_gap_eV": 3.37, "magnetic_order": "none"}, "notes_on_the_results": {"notes": ["On 128 k-points, with the screening and the empty bands cut off at 100 eV, G₀W₀'s gap is an unconverged 5.19 eV between the two states that form the edges with the basis correction, but before the bands mix. Extrapolating the mesh, from 32 and 128 points, changes that by −0.01 eV. The DFT code's own correction for the incomplete basis, taken from two further runs on that finer mesh, one without it and one with it and with the program's own choice of bands and screening cutoff, changes it by +0.55 eV. The self-energy's off-diagonal terms, which let the bands mix, are from one more run on that mesh, and change the gap by −0.09 eV. The numerical error is about ±0.25 eV, mostly from the basis. The basis's share of that error isn't measured for this crystal, but is taken as 40% of the correction, and at least 0.25 eV. That of the mixing isn't estimated, and is left out.", "Where r²SCAN mixes Zn's filled 3d levels into the valence top, the off-diagonal terms can undo part of that and raise the top, though no second code has checked by how much.", "The weights Z, the gaps between the same states and any remark on the bands' order are for the states before they mix.", "The compact d levels of Zn converge very slowly with the basis in GW, so where they form a band edge, the gap rests on the DFT code's correction for that basis, and may be off by a few tenths of an eV. Its accuracy isn't established for Zn, where the error may be larger.", "Spin–orbit coupling changes r²SCAN's gap by under 0.02 eV.", "The quasiparticle equation is linearised, but for the off-diagonal terms' effect, which is the difference between its roots with and without them. The weights Z are from the runs without the basis correction.", "The DFT code gives the quasiparticle levels and their correction for the basis, and our own scripts extrapolate them in k-points and interpolate them onto a denser mesh of k-points."]}, "run_times": {"this_property": ["G₀W₀@r²SCAN quasiparticle energies with their ground state, 2 runs (8 atoms, 189 bands, 100 eV screening cutoff): 12 s (32 k-points) and 58 s (128 k-points) on 4 vCPUs (Intel Xeon).", "r²SCAN single point with band energies (8 atoms, 128 k-points, bands at 15 k-points): 8 s on 4 vCPUs (Intel Xeon Platinum 8375C).", "G₀W₀@r²SCAN quasiparticle energies without the basis correction, with their ground state (8 atoms, 128 k-points, 189 bands, 100 eV screening cutoff): 1.8 min on 4 vCPUs (Intel Xeon).", "G₀W₀@r²SCAN quasiparticle energies with the basis correction, with their ground state (8 atoms, 128 k-points, 138 bands, 100 eV screening cutoff): 2.1 min on 4 vCPUs (Intel Xeon).", "G₀W₀@r²SCAN quasiparticle energies with the basis correction and off-diagonal terms, with their ground state (8 atoms, 128 k-points, 138 bands, 100 eV screening cutoff): 84 s on 4 vCPUs (Intel Xeon).", "r²SCAN+SOC single point with band energies (8 atoms, 128 k-points, with a search for the band edges over many further k-points): 14 s on 4 vCPUs (AMD EPYC 9R45).", "Together these used 27 vCPU-minutes."]}}